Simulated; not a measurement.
{"formula": "CsTi3Bi5", "space_group": "P6/mmm", "property": "a first look at the mean thermal expansion and, from orthorhombic up, each axis's", "method": {"name": "quasi-harmonic phonons in a learned potential, starting from the crystal as relaxed in r²SCAN+rVV10", "program": "the learned potential PET-OMAD", "settings": {"potential": "PET-OMAD"}, "in_general": "The potential, not DFT, relaxes the crystal, whose phonons are calculated with it pulled and pushed. Grüneisen's relation gives the expansion, at the volume of 0 K. A potential's phonons can change erratically with strain. Which axis expands most is often wrong. The potential gives the forces and stresses. Our own scripts relax the crystal and take its compliance and force constants by finite differences, phonopy interpolates those, and the scripts sum over the modes."}, "caution": "Some of these results are doubtful; see the notes after them.", "values": {"mean_linear_thermal_expansion_at_300_K_by_a_learned_potential_in_10⁻⁶/K": null, "mean_linear_thermal_expansion_from_300_to_1000_K_by_a_learned_potential_in_10⁻⁶/K": null, "mean_Grüneisen_parameter_at_300_K_by_a_learned_potential": null, "thermal_pressure_coefficient_at_300_K_by_a_learned_potential_in_MPa/K": null, "Reuss_bulk_modulus_at_300_K_by_a_learned_potential_in_GPa": null, "heat_capacity_at_constant_pressure_at_300_K_by_a_learned_potential_in_J/(K·mol_of_atoms)": null, "thermal_expansion_along_a_at_300_K_by_a_learned_potential_in_10⁻⁶/K": null, "thermal_expansion_along_b_at_300_K_by_a_learned_potential_in_10⁻⁶/K": null, "thermal_expansion_along_c_at_300_K_by_a_learned_potential_in_10⁻⁶/K": null}, "structure": {"cell": {"a": 5.782, "c": 9.396}, "sites": [["Cs", "1a", 0, 0, 0], ["Ti", "3g", 0.5, 0, 0.5], ["Bi", "1b", 0, 0, 0.5], ["Bi", "4h", "1/3", "2/3", 0.2419]], "relaxed_in": "r²SCAN+rVV10", "starting_structure": "a calculated one from the Open Quantum Materials Database"}, "notes_on_the_results": {"notes": ["Thermal expansion, quasi-harmonic to first order, in the learned potential PET-OMAD, which learned PBEsol: not settled, since on a structure that the potential relaxed and DFT didn't, the crystal's phonons, averaged over its pulls and pushes, have an imaginary mode of 27i cm⁻¹ at q = (0.34, 0.31, 0.05), which has 55% of its kinetic energy on Cs. It may be unstable, or turn so under a slight strain, but a potential can also invent such a mode. Here q is in the reciprocal axes of the conventional cell."]}, "run_times": {"this_calculation": ["The learned potential PET-OMAD, relaxation (9 atoms): 10 s on 4 vCPUs (Intel Xeon).", "The learned potential PET-OMAD, relaxation, and quasi-harmonic phonons in supercells (9-atom unit cell): 90 s on 4 vCPUs (Intel Xeon).", "Together these used 6.7 vCPU-minutes."]}}